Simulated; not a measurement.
{"material": "PbHfO₃/CaZrO₃ on CaZrO₃(001)", "family": "junctions of perovskite oxides", "design": {"substrate": "CaZrO3", "face": "001", "first": "PbHfO3", "second": "CaZrO3"}, "junction": "PbHfO₃/CaZrO₃ on CaZrO₃(001)", "structure": "perovskite", "substrate": "CaZrO₃", "face": "(001)", "method": {"program": "dft", "version": "0.2.0 for most permittivities and relaxations of superlattices", "settings": "PAW at 520 eV. Each layer is relaxed in r²SCAN as a strained bulk crystal. Its band edges are those of a dielectric-dependent hybrid, which is PBE0 with its share of exact exchange set once to the inverse of the layer's electronic permittivity in r²SCAN. r²SCAN adds the shifts from a finer k-mesh and from spin–orbit coupling. The potentials at the atoms of an r²SCAN superlattice line up the two layers, whose middles are held while the interfaces relax, and the barriers are the mean of its two interfaces'."}, "check_against_measurements": {"summary": "The barrier for holes was compared with five measured junctions (Schafranek et al., 2011; Treske et al., 2015; Baniecki et al., 2017; Kim et al., 2019; Hoffmann et al., 2026), which are too few for a verdict. Two of the five are photoemission values that their authors think 0.3 and 0.4 eV too small, and two more junctions were left out since laboratories disagree. Its mean error was 0.58 eV in a value, more than the measured values' mean size of 0.34 eV, and 0.43 eV in a change between two junctions, which beats predicting no change (0.73 eV) only through one of the five. Two barriers calculated as 1.1 eV were measured as 0.16 and 0.30 eV, and one calculated as −0.54 eV as 0.15 eV. HSE06, which hadn't been chosen beforehand, did better on the same five, with 0.37 eV in a value and 0.16 eV in a change. The barrier for electrons did worse than predicting no change, with a mean error of 1.2 eV on six junctions, whose values were derived from valence offsets and gaps, or from tunnelling fits that their authors call underestimates (Kim et al., 2017 and 2019; Cho et al., 2021). Alloys and the gaps are unchecked.", "properties": {"barrier for holes": {"bar": "missed, with too few cases, an error in a change of 0.43 eV, against a bar of 0.35 and 0.73 for predicting no change, and an error in a value of 0.58 eV, against a bar of 0.17", "least_change_taken_as_resolved": "0.75 eV"}}, "failed": {"barrier for electrons": "an error in a change of 0.83 eV, against a bar of 0.13 and 0.27 for predicting no change"}}, "warnings": "An alloy is one small ordered cell, the interfaces are undoped, and the atoms don't vibrate. Whether a layer could be grown, or would relax its strain, separate or take another structure, is untested. Each bulk layer keeps a centre of inversion, so a ferroelectric is calculated unpolarised. The superlattice's free planes can polarise. In five junctions with a titanate, barring their moves in the plane changed the r²SCAN line-up by up to 0.05 eV. Relaxed in the DFT code's r²SCAN, eleven alloys' lattice constants lay from 0.1% below to 0.8% above the interpolated ones, so an alloy's strains can be out by that much. Two B cations in equal amounts are in rock-salt order, whose gap may be far from a random alloy's. The layers share an AO plane at one interface and a BO₂ plane at the other, and the barriers are the mean of the two. Those planes leave no charge even where the cations' valences differ, so any electron gas is left out.", "definitions": "The barrier for electrons is the second layer's conduction edge less the first's, and that for holes is the first's valence edge less the second's. Of the four methods, the last is the result, and the only one that the check against measurements speaks of. The substrate only sets the lattice in the plane. Strain is positive under tension, against a lattice that in an alloy is interpolated linearly between calculated ones.", "barriers_from_the_first_layer_into_the_second_eV": {"r²SCAN": {"electrons": 1.233, "holes": 0.529}, "HSE06": {"electrons": 1.449, "holes": 0.835}, "dielectric-dependent hybrid": {"electrons": 1.629, "holes": 1.119}, "that hybrid with spin–orbit coupling": {"electrons": 1.973, "holes": 1.102}}, "calculated_alignment": "straddling (type I)", "layers": [{"material": "PbHfO₃", "is_an_ordered_model_of_an_alloy": false, "strains_along_the_cell_vectors_in_the_plane_percent": [-2.46, -2.46], "principal_strains_in_the_plane_percent": [-2.46, -2.46], "strain_along_the_growth_percent": 2.45, "mean_bonds_A": {"Hf–O": 2.074}, "mean_B_O_B_angles_degrees": {"in the plane": 154.9, "across the plane": 169.4}, "electronic_permittivity_r2scan": 5.84, "share_of_exact_exchange": 0.171, "orbitals_of_the_edges_r2scan": {"valence": {"O 2p": 0.756, "Pb 6s": 0.237}, "conduction": {"O 2s": 0.148, "O 2p": 0.051, "Hf 5s": 0.01, "Hf 5d": 0.044, "Pb 6p": 0.744}}, "gap_eV": {"r²SCAN": 2.735, "HSE06": 3.276, "dielectric-dependent hybrid": 3.42, "that hybrid with spin–orbit coupling": 3.08}, "structure_before_relaxing_A": {"symbols": ["O", "O", "O", "O", "O", "O", "O", "O", "O", "O", "O", "O", "Hf", "Hf", "Hf", "Hf", "Pb", "Pb", "Pb", "Pb"], "cell": [[5.671, 0.0, 0.0], [0.0, 5.671, 0.0], [0.0, 0.0, 8.345776]], "positions": [[1.275975, 1.559525, -0.20865], [4.111475, 1.275975, 0.20865], [1.559525, 4.395025, -0.20865], [4.395025, 4.111475, 0.20865], [0.283542, 0.0, 2.086444], [2.551958, 2.8355, 2.086444], [1.559525, 1.275975, 4.381538], [4.395025, 1.559525, 3.964237], [1.275975, 4.111475, 4.381538], [4.111475, 4.395025, 3.964237], [-0.283542, 0.0, 6.259332], [3.119042, 2.8355, 6.259332], [0.0, 0.0, 0.0], [2.8355, 2.8355, 0.0], [0.0, 0.0, 4.172888], [2.8355, 2.8355, 4.172888], [2.8355, 0.0, 2.086444], [0.0, 2.8355, 2.086444], [2.8355, 0.0, 6.259332], [0.0, 2.8355, 6.259332]]}, "structure_after_relaxing_A": {"symbols": ["O", "O", "O", "O", "O", "O", "O", "O", "O", "O", "O", "O", "Hf", "Hf", "Hf", "Hf", "Pb", "Pb", "Pb", "Pb"], "cell": [[5.671, 0.0, 0.0], [0.0, 5.671, 0.0], [0.0, -0.048506, 8.423582]], "positions": [[1.110866, 1.67556, 8.320039], [3.946366, 1.111434, 0.103543], [1.724634, 4.51106, 8.320039], [4.560134, 3.946934, 0.103543], [0.194563, -0.012127, 2.105895], [2.640937, 2.823373, 2.105895], [1.724634, 1.087181, 4.315334], [4.560134, 1.699813, 4.108248], [1.110866, 3.922681, 4.315334], [3.946366, 4.535313, 4.108248], [5.476437, -0.03638, 6.317686], [3.030063, 2.79912, 6.317686], [0.0, 0.0, -0.0], [2.8355, 2.8355, -0.0], [-0.0, -0.024253, 4.211791], [2.8355, 2.811247, 4.211791], [2.776849, -0.012127, 2.105895], [0.058651, 2.823373, 2.105895], [2.894151, -0.03638, 6.317686], [-0.058651, 2.79912, 6.317686]]}}, {"material": "CaZrO₃", "is_an_ordered_model_of_an_alloy": false, "strains_along_the_cell_vectors_in_the_plane_percent": [0.0, 0.0], "principal_strains_in_the_plane_percent": [-0.0, -0.0], "strain_along_the_growth_percent": -0.02, "mean_bonds_A": {"Zr–O": 2.099}, "mean_B_O_B_angles_degrees": {"in the plane": 146.1, "across the plane": 144.3}, "electronic_permittivity_r2scan": 4.26, "share_of_exact_exchange": 0.235, "orbitals_of_the_edges_r2scan": {"valence": {"O 2p": 0.99, "Zr 4p": 0.01}, "conduction": {"O 2p": 0.031, "Zr 4d": 0.968}}, "gap_eV": {"r²SCAN": 4.497, "HSE06": 5.56, "dielectric-dependent hybrid": 6.168, "that hybrid with spin–orbit coupling": 6.155}, "structure_before_relaxing_A": {"symbols": ["O", "O", "O", "O", "O", "O", "O", "O", "O", "O", "O", "O", "Zr", "Zr", "Zr", "Zr", "Ca", "Ca", "Ca", "Ca"], "cell": [[5.671, 0.0, 0.0], [0.0, 5.671, 0.0], [0.0, 0.0, 8.02]], "positions": [[1.275975, 1.559525, -0.2005], [4.111475, 1.275975, 0.2005], [1.559525, 4.395025, -0.2005], [4.395025, 4.111475, 0.2005], [0.28355, 0.0, 2.005], [2.55195, 2.8355, 2.005], [1.275975, 1.559525, 4.2105], [4.111475, 1.275975, 3.8095], [1.559525, 4.395025, 4.2105], [4.395025, 4.111475, 3.8095], [-0.28355, 0.0, 6.015], [3.11905, 2.8355, 6.015], [0.0, 0.0, 0.0], [2.8355, 2.8355, 0.0], [0.0, 0.0, 4.01], [2.8355, 2.8355, 4.01], [2.8355, 0.0, 2.005], [0.0, 2.8355, 2.005], [2.8355, 0.0, 6.015], [0.0, 2.8355, 6.015]]}, "structure_after_relaxing_A": {"symbols": ["O", "O", "O", "O", "O", "O", "O", "O", "O", "O", "O", "O", "Zr", "Zr", "Zr", "Zr", "Ca", "Ca", "Ca", "Ca"], "cell": [[5.671, 0.0, 0.0], [0.0, 5.671, 0.0], [0.0, 0.0, 8.018091]], "positions": [[1.128148, 1.7058, 7.564826], [3.963648, 1.1297, 0.453265], [1.707352, 4.5413, 7.564826], [4.542852, 3.9652, 0.453265], [0.603674, 0.229431, 2.004523], [2.231826, 3.064931, 2.004523], [1.128148, 1.7058, 4.46231], [3.963648, 1.1297, 3.555781], [1.707352, 4.5413, 4.46231], [4.542852, 3.9652, 3.555781], [5.067326, -0.229431, 6.013568], [3.439174, 2.606069, 6.013568], [0.0, 0.0, -0.0], [2.8355, 2.8355, -0.0], [0.0, 0.0, 4.009045], [2.8355, 2.8355, 4.009045], [2.89674, -0.261351, 2.004523], [-0.06124, 2.574149, 2.004523], [2.77426, 0.261351, 6.013568], [0.06124, 3.096851, 6.013568]]}}], "superlattice": {"thicknesses_A": {"CaZrO₃": 22.0, "PbHfO₃": 27.4}, "atoms_held": [1, 3, 6, 8, 11, 14, 17, 20, 23, 26, 29, 31, 34, 36, 39, 42, 45, 48, 51, 53, 56, 59, 63, 66, 70, 73, 76, 79, 82, 85, 89, 92, 95, 98, 102, 105, 108, 111, 115, 118], "structure_before_relaxing_A": {"symbols": ["O", "O", "O", "O", "O", "O", "O", "O", "O", "O", "O", "O", "O", "O", "O", "O", "O", "O", "O", "O", "O", "O", "O", "O", "O", "O", "O", "O", "O", "O", "O", "O", "O", "Zr", "Zr", "Zr", "Zr", "Zr", "Zr", "Zr", "Zr", "Zr", "Zr", "Zr", "Ca", "Ca", "Ca", "Ca", "Ca", "Ca", "Ca", "Ca", "Ca", "Ca", "Ca", "O", "O", "O", "O", "O", "O", "O", "O", "O", "O", "O", "O", "O", "O", "O", "O", "O", "O", "O", "O", "O", "O", "O", "O", "O", "O", "O", "O", "O", "O", "O", "O", "O", "O", "O", "O", "O", "O", "O", "Hf", "Hf", "Hf", "Hf", "Hf", "Hf", "Hf", "Hf", "Hf", "Hf", "Hf", "Hf", "Hf", "Pb", "Pb", "Pb", "Pb", "Pb", "Pb", "Pb", "Pb", "Pb", "Pb", "Pb", "Pb", "Pb"], "cell": [[5.671, 0.0, 0.0], [0.0, 5.671, 0.0], [0.0, -0.157644, 49.426392]], "positions": [[1.128148, 1.548156, 48.973127], [1.128148, 1.7058, 7.564826], [1.128148, 1.7058, 15.582917], [3.963648, 1.1297, 8.471356], [3.963648, 1.1297, 16.489447], [1.707352, 4.383656, 48.973127], [1.707352, 4.5413, 7.564826], [1.707352, 4.5413, 15.582917], [4.542852, 3.9652, 8.471356], [4.542852, 3.9652, 16.489447], [0.603674, 0.229431, 2.004523], [0.603674, 0.229431, 10.022614], [0.603674, 0.229431, 18.040705], [2.231826, 3.064931, 2.004523], [2.231826, 3.064931, 10.022614], [2.231826, 3.064931, 18.040705], [1.128148, 1.7058, 4.46231], [1.128148, 1.7058, 12.480401], [1.128148, 1.7058, 20.498492], [3.963648, 1.1297, 3.555781], [3.963648, 1.1297, 11.573872], [3.963648, 1.1297, 19.591963], [1.707352, 4.5413, 4.46231], [1.707352, 4.5413, 12.480401], [1.707352, 4.5413, 20.498492], [4.542852, 3.9652, 3.555781], [4.542852, 3.9652, 11.573872], [4.542852, 3.9652, 19.591963], [5.067326, 5.441569, 6.013568], [5.067326, 5.441569, 14.031659], [3.439174, 2.606069, 6.013568], [3.439174, 2.606069, 14.031659], [3.439174, 2.606069, 22.04975], [0.0, 0.0, 0.0], [0.0, 0.0, 8.018091], [0.0, 0.0, 16.036182], [2.8355, 2.8355, 8.018091], [2.8355, 2.8355, 16.036182], [0.0, 0.0, 4.009045], [0.0, 0.0, 12.027136], [0.0, 0.0, 20.045227], [2.8355, 2.8355, 4.009045], [2.8355, 2.8355, 12.027136], [2.8355, 2.8355, 20.045227], [2.89674, 5.409649, 2.004523], [2.89674, 5.409649, 10.022614], [2.89674, 5.409649, 18.040705], [5.60976, 2.574149, 2.004523], [5.60976, 2.574149, 10.022614], [5.60976, 2.574149, 18.040705], [2.77426, 0.261351, 6.013568], [2.77426, 0.261351, 14.031659], [0.06124, 3.096851, 6.013568], [0.06124, 3.096851, 14.031659], [0.06124, 3.096851, 22.04975], [1.110866, 1.71194, 24.052103], [1.110866, 1.663434, 32.475685], [1.110866, 1.614928, 40.899267], [3.946366, 1.099308, 24.259189], [3.946366, 1.050802, 32.682771], [3.946366, 1.002296, 41.106353], [3.946366, 1.111434, 0.103543], [1.724634, 4.54744, 24.052103], [1.724634, 4.498934, 32.475685], [1.724634, 4.450428, 40.899267], [4.560134, 3.934808, 24.259189], [4.560134, 3.886302, 32.682771], [4.560134, 3.837796, 41.106353], [4.560134, 3.946934, 0.103543], [0.194563, -0.024253, 26.261541], [0.194563, -0.072759, 34.685123], [0.194563, -0.121265, 43.108705], [2.640937, 2.811247, 26.261541], [2.640937, 2.762741, 34.685123], [2.640937, 2.714235, 43.108705], [1.724634, 1.075055, 28.47098], [1.724634, 1.026549, 36.894562], [1.724634, 0.978043, 45.318144], [4.560134, 1.687687, 28.263894], [4.560134, 1.639181, 36.687476], [4.560134, 1.590675, 45.111058], [1.110866, 3.910555, 28.47098], [1.110866, 3.862049, 36.894562], [1.110866, 3.813543, 45.318144], [3.946366, 4.523187, 28.263894], [3.946366, 4.474681, 36.687476], [3.946366, 4.426175, 45.111058], [5.476437, -0.0, 22.04975], [5.476437, -0.048506, 30.473332], [5.476437, -0.097012, 38.896914], [5.476437, -0.145518, 47.320496], [3.030063, 2.786994, 30.473332], [3.030063, 2.738488, 38.896914], [3.030063, 2.689982, 47.320496], [0.0, -0.012126, 24.155646], [0.0, -0.060632, 32.579228], [0.0, -0.109138, 41.00281], [2.8355, 2.823374, 24.155646], [2.8355, 2.774868, 32.579228], [2.8355, 2.726362, 41.00281], [2.8355, 2.8355, 0.0], [0.0, -0.036379, 28.367437], [0.0, -0.084885, 36.791019], [0.0, -0.133391, 45.214601], [2.8355, 2.799121, 28.367437], [2.8355, 2.750615, 36.791019], [2.8355, 2.702109, 45.214601], [2.776849, -0.024253, 26.261541], [2.776849, -0.072759, 34.685123], [2.776849, -0.121265, 43.108705], [0.058651, 2.811247, 26.261541], [0.058651, 2.762741, 34.685123], [0.058651, 2.714235, 43.108705], [2.894151, -0.0, 22.04975], [2.894151, -0.048506, 30.473332], [2.894151, -0.097012, 38.896914], [2.894151, -0.145518, 47.320496], [5.612349, 2.786994, 30.473332], [5.612349, 2.738488, 38.896914], [5.612349, 2.689982, 47.320496]]}, "structure_after_relaxing_A": {"symbols": ["O", "O", "O", "O", "O", "O", "O", "O", "O", "O", "O", "O", "O", "O", "O", "O", "O", "O", "O", "O", "O", "O", "O", "O", "O", "O", "O", "O", "O", "O", "O", "O", "O", "Zr", "Zr", "Zr", "Zr", "Zr", "Zr", "Zr", "Zr", "Zr", "Zr", "Zr", "Ca", "Ca", "Ca", "Ca", "Ca", "Ca", "Ca", "Ca", "Ca", "Ca", "Ca", "O", "O", "O", "O", "O", "O", "O", "O", "O", "O", "O", "O", "O", "O", "O", "O", "O", "O", "O", "O", "O", "O", "O", "O", "O", "O", "O", "O", "O", "O", "O", "O", "O", "O", "O", "O", "O", "O", "O", "Hf", "Hf", "Hf", "Hf", "Hf", "Hf", "Hf", "Hf", "Hf", "Hf", "Hf", "Hf", "Hf", "Pb", "Pb", "Pb", "Pb", "Pb", "Pb", "Pb", "Pb", "Pb", "Pb", "Pb", "Pb", "Pb"], "cell": [[5.671, 0.0, 0.0], [0.0, 5.671, 0.0], [0.0, -0.157644, 49.426392]], "positions": [[1.060745, 1.633703, 49.21131], [1.128148, 1.7058, 7.564826], [1.130556, 1.698953, 15.565272], [3.963648, 1.1297, 8.471356], [3.95216, 1.122148, 16.487135], [1.765979, 4.451402, 49.184437], [1.707352, 4.5413, 7.564826], [1.699966, 4.537657, 15.590566], [4.542852, 3.9652, 8.471356], [4.537996, 3.967285, 16.502474], [0.560546, 0.211175, 2.014035], [0.603674, 0.229431, 10.022614], [0.594194, 0.256629, 18.038814], [2.273855, 3.051869, 2.008881], [2.231826, 3.064931, 10.022614], [2.229756, 3.043581, 18.035773], [1.134852, 1.687908, 4.461383], [1.128148, 1.7058, 12.480401], [1.012474, 1.816621, 20.46137], [3.942582, 1.103184, 3.557763], [3.963648, 1.1297, 11.573872], [3.959481, 1.168917, 19.587429], [1.696075, 4.522644, 4.464015], [1.707352, 4.5413, 12.480401], [1.707973, 4.57909, 20.334857], [4.559833, 3.939531, 3.554768], [4.542852, 3.9652, 11.573872], [4.485354, 4.025754, 19.62753], [5.056875, 5.43465, 6.017074], [5.067326, 5.441569, 14.031659], [3.44634, 2.600074, 6.015721], [3.439174, 2.606069, 14.031659], [3.315972, 2.845787, 22.102797], [0.028419, -0.025842, 0.024973], [0.0, 0.0, 8.018091], [-0.007545, 0.008968, 16.032375], [2.8355, 2.8355, 8.018091], [2.83298, 2.83113, 16.033293], [-0.017835, -0.004172, 4.021745], [0.0, 0.0, 12.027136], [0.00282, 0.018756, 20.021162], [2.84736, 2.832999, 4.017537], [2.8355, 2.8355, 12.027136], [2.79003, 2.807608, 20.03847], [2.872342, 5.415729, 1.963692], [2.89674, 5.409649, 10.022614], [2.885923, 5.38919, 18.052996], [5.628856, 2.574991, 1.961108], [5.60976, 2.574149, 10.022614], [5.593743, 2.603119, 18.083276], [2.763753, 0.259528, 6.005477], [2.77426, 0.261351, 14.031659], [0.069301, 3.093199, 6.005697], [0.06124, 3.096851, 14.031659], [-0.000897, 3.072607, 22.17578], [1.114534, 1.73105, 23.841413], [1.110866, 1.663434, 32.475685], [1.112579, 1.618442, 40.9101], [3.964259, 1.127229, 24.3983], [3.946366, 1.050802, 32.682771], [3.949868, 1.008161, 41.113654], [3.977744, 1.178476, 0.393392], [1.670369, 4.502209, 23.927951], [1.724634, 4.498934, 32.475685], [1.72811, 4.456371, 40.888112], [4.558363, 3.961537, 24.363135], [4.560134, 3.886302, 32.682771], [4.5635, 3.839727, 41.098348], [4.502117, 4.004216, 0.377716], [0.277484, -0.041563, 26.265576], [0.194563, -0.072759, 34.685123], [0.19945, -0.147989, 43.105056], [2.58086, 2.817922, 26.26069], [2.640937, 2.762741, 34.685123], [2.63656, 2.759735, 43.108112], [1.741719, 1.065224, 28.495314], [1.724634, 1.026549, 36.894562], [1.695429, 1.019792, 45.32477], [4.550339, 1.667253, 28.235924], [4.560134, 1.639181, 36.687476], [4.553834, 1.601651, 45.046975], [1.121589, 3.911486, 28.503816], [1.110866, 3.862049, 36.894562], [1.14212, 3.860377, 45.357767], [3.977879, 4.49918, 28.243751], [3.946366, 4.474681, 36.687476], [3.942122, 4.442415, 45.103798], [5.314094, -0.203831, 22.113756], [5.477355, -0.041008, 30.474162], [5.476437, -0.097012, 38.896914], [5.398837, -0.032318, 47.310559], [3.04123, 2.780263, 30.473514], [3.030063, 2.738488, 38.896914], [3.099533, 2.678, 47.328161], [-0.010014, 0.036736, 24.158297], [0.0, -0.060632, 32.579228], [0.001419, -0.10496, 41.00236], [2.865166, 2.838098, 24.13965], [2.8355, 2.774868, 32.579228], [2.837084, 2.730955, 41.005259], [2.798066, 2.8151, 0.027641], [0.016621, -0.030935, 28.366754], [0.0, -0.084885, 36.791019], [-0.01169, -0.127029, 45.212834], [2.832588, 2.796635, 28.359349], [2.8355, 2.750615, 36.791019], [2.84464, 2.70983, 45.222936], [2.802585, -0.024758, 26.304841], [2.776849, -0.072759, 34.685123], [2.774198, -0.128209, 43.103472], [0.048623, 2.860441, 26.263201], [0.058651, 2.762741, 34.685123], [0.064357, 2.736352, 43.0941], [2.827013, 0.06798, 22.125511], [2.898236, -0.049568, 30.480717], [2.894151, -0.097012, 38.896914], [2.871654, -0.159077, 47.271879], [5.609109, 2.786481, 30.477785], [5.612349, 2.738488, 38.896914], [5.623799, 2.618153, 47.293909]]}}, "run_times": ["r²SCAN relaxation of a strained layer in the DFT code, 4 runs (20 atoms): 23 to 80 s each on 16 vCPUs (AMD EPYC, Intel Xeon).", "r²SCAN bands and permittivity of a strained layer in the DFT code, 2 runs (20 atoms): 102 to 131 s each on 16 vCPUs (AMD EPYC, Intel Xeon).", "r²SCAN, HSE06, dielectric-dependent hybrid and spin–orbit levels of a strained layer in the DFT code, 2 runs (20 atoms): 105 to 184 s each on 16 vCPUs (AMD EPYC).", "r²SCAN relaxation of the superlattice (120 atoms): 412 s on 16 vCPUs (Intel Xeon)."]}